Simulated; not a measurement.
{"series": "A metal's adatom takes a ligand from the terrace and desorbs (the metal and its face: Ru on Ru(10-10); the atoms of that element that it already has: 0; its other ligands, which are O atoms: 2; the atoms of that element on the cell's terrace: 4)", "what_changes": "the element that it takes", "about": "These values are gathered from the members' own records, and the series may have further members that aren't given here. A pair of members is compared in the methods that have both. The methods disagree on it if two put it in opposite orders, each by more than any stated margin, and it's otherwise too close to tell if one is within that margin. Signs are counted likewise. A percentage is null where the mean size is within the margin. Agreement between methods doesn't show that they're right.", "quantities": [{"quantity": "the barrier to the ligand's uptake, from the lowest earlier minimum, in eV", "methods_and_checks": [{"for": ["F"], "about": "Plane-wave PAW DFT on slabs in the DFT code, with no zero-point terms. A learned potential proposed the structures, r²SCAN+rVV10 converged them, and any other method is a single point on those. This sort of step hasn't been checked against measurements. In a related check of 14 measured bonds of H, O, Cl and I atoms to metals, r²SCAN+rVV10 overbound by a mean 12% (28% in the four with a halogen), where RPBE erred by 5%. The methods' agreement is therefore also counted without them. Each member's path starts from just one arrangement. So a difference of several tenths of an eV, or as much as a barrier itself, may only reflect the side from which the ligand comes, or a missed path."}, {"for": ["Cl"], "about": "Plane-wave PAW DFT on slabs in the DFT code, with no zero-point terms. A learned potential proposed the structures, r²SCAN+rVV10 converged them, and any other method is a single point on those. This sort of step hasn't been checked against measurements. In a related check of 14 measured bonds of H, O, Cl and I atoms to metals, r²SCAN+rVV10 overbound by a mean 12% (28% in the four with a halogen), where RPBE erred by 5%. RPBE has no dispersion term, so can put a state that dispersion binds, as it does a large adsorbed molecule, far too high. The methods' agreement is therefore also counted without it. Each member's path starts from just one arrangement. So a difference of several tenths of an eV, or as much as a barrier itself, may only reflect the side from which the ligand comes, or a missed path."}], "members": [{"member": "F", "note": "Its own record lists a doubt. It counts from a form of the surface 0.11 eV below the prepared one. At the barrier's saddle another adsorbed F moves most.", "r²SCAN+rVV10": 0.5, "rev-vdW-DF2": 0.45}, {"member": "Cl", "note": "Its own record lists a doubt.", "r²SCAN+rVV10": 0.32, "rev-vdW-DF2": 0.27, "RPBE": 0.07}]}, {"quantity": "the reaction energy of the ligand's uptake, to the lowest adsorbed product found, in eV", "methods_and_checks": [{"for": ["F"], "about": "Plane-wave PAW DFT on slabs in the DFT code, with no zero-point terms. A learned potential proposed the structures, r²SCAN+rVV10 converged them, and any other method is a single point on those. This sort of step hasn't been checked against measurements. In a related check of 14 measured bonds of H, O, Cl and I atoms to metals, r²SCAN+rVV10 overbound by a mean 12% (28% in the four with a halogen), where RPBE erred by 5%. The methods' agreement is therefore also counted without them."}, {"for": ["Cl"], "about": "Plane-wave PAW DFT on slabs in the DFT code, with no zero-point terms. A learned potential proposed the structures, r²SCAN+rVV10 converged them, and any other method is a single point on those. This sort of step hasn't been checked against measurements. In a related check of 14 measured bonds of H, O, Cl and I atoms to metals, r²SCAN+rVV10 overbound by a mean 12% (28% in the four with a halogen), where RPBE erred by 5%. RPBE has no dispersion term, so can put a state that dispersion binds, as it does a large adsorbed molecule, far too high. The methods' agreement is therefore also counted without it."}], "members": [{"member": "F", "note": "Its own record lists a doubt. It counts from a form of the surface 0.11 eV below the prepared one.", "r²SCAN+rVV10": 0.39, "rev-vdW-DF2": 0.4}, {"member": "Cl", "note": "Its own record lists a doubt.", "r²SCAN+rVV10": 0.27, "rev-vdW-DF2": 0.21, "RPBE": -0.02}]}, {"quantity": "the desorption energy of the lowest adsorbed product found, in eV", "methods_and_checks": [{"for": ["F"], "about": "Plane-wave PAW DFT on slabs in the DFT code, with no zero-point terms. A learned potential proposed the structures, r²SCAN+rVV10 converged them, and any other method is a single point on those. This sort of step hasn't been checked against measurements. In a related check of 14 measured bonds of H, O, Cl and I atoms to metals, r²SCAN+rVV10 overbound by a mean 12% (28% in the four with a halogen), where RPBE erred by 5%. The methods' agreement is therefore also counted without them."}, {"for": ["Cl"], "about": "Plane-wave PAW DFT on slabs in the DFT code, with no zero-point terms. A learned potential proposed the structures, r²SCAN+rVV10 converged them, and any other method is a single point on those. This sort of step hasn't been checked against measurements. In a related check of 14 measured bonds of H, O, Cl and I atoms to metals, r²SCAN+rVV10 overbound by a mean 12% (28% in the four with a halogen), where RPBE erred by 5%. RPBE has no dispersion term, so can put a state that dispersion binds, as it does a large adsorbed molecule, far too high. The methods' agreement is therefore also counted without it."}], "members": [{"member": "F", "note": "Its own record lists a doubt.", "r²SCAN+rVV10": 5.72, "rev-vdW-DF2": 5.22}, {"member": "Cl", "note": "Its own record lists a doubt.", "r²SCAN+rVV10": 6.24, "rev-vdW-DF2": 5.75, "RPBE": 3.7}]}, {"quantity": "the reaction energy, to the product in the gas, in eV", "methods_and_checks": [{"for": ["F"], "about": "Plane-wave PAW DFT on slabs in the DFT code, with no zero-point terms. A learned potential proposed the structures, r²SCAN+rVV10 converged them, and any other method is a single point on those. This sort of step hasn't been checked against measurements. In a related check of 14 measured bonds of H, O, Cl and I atoms to metals, r²SCAN+rVV10 overbound by a mean 12% (28% in the four with a halogen), where RPBE erred by 5%. The methods' agreement is therefore also counted without them."}, {"for": ["Cl"], "about": "Plane-wave PAW DFT on slabs in the DFT code, with no zero-point terms. A learned potential proposed the structures, r²SCAN+rVV10 converged them, and any other method is a single point on those. This sort of step hasn't been checked against measurements. In a related check of 14 measured bonds of H, O, Cl and I atoms to metals, r²SCAN+rVV10 overbound by a mean 12% (28% in the four with a halogen), where RPBE erred by 5%. RPBE has no dispersion term, so can put a state that dispersion binds, as it does a large adsorbed molecule, far too high. The methods' agreement is therefore also counted without it."}], "members": [{"member": "F", "note": "Its own record lists a doubt. It counts from a form of the surface 0.11 eV below the prepared one.", "r²SCAN+rVV10": 6.11, "rev-vdW-DF2": 5.62, "RPBE": 4.05}, {"member": "Cl", "note": "Its own record lists a doubt.", "r²SCAN+rVV10": 6.51, "rev-vdW-DF2": 5.96, "RPBE": 3.68}], "agreement": {"margin": 0.03, "all methods but RPBE": {"on_each_member's_sign": {"agree": 2, "disagree": 0}, "on_each_pair's_order": {"agree": 1, "disagree": 0}}, "all methods": {"on_each_member's_sign": {"agree": 2, "disagree": 0}, "on_each_pair's_order": {"agree": 0, "disagree": 1}}, "rev-vdW-DF2 against r²SCAN+rVV10": {"on_each_member's_sign": {"agree": 2, "disagree": 0}, "on_each_pair's_order": {"agree": 1, "disagree": 0}, "mean_difference": -0.52, "mean_absolute_difference_as_percent_of_the_mean_size": 8.2, "mean_absolute_difference_in_changes_between_members_as_percent_of_their_mean_size": 15.0}, "RPBE against r²SCAN+rVV10": {"on_each_member's_sign": {"agree": 2, "disagree": 0}, "on_each_pair's_order": {"agree": 0, "disagree": 1}, "mean_difference": -2.45, "mean_absolute_difference_as_percent_of_the_mean_size": 38.7, "mean_absolute_difference_in_changes_between_members_as_percent_of_their_mean_size": 192.5}}}]}